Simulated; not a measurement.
{"formula": "La3AgSiS7", "space_group": "P6_3", "property": "infrared spectrum", "method": {"name": "r²SCAN, from the harmonic vibrations at Γ and the Born charges", "program": "dft", "known_error": "In our tests of r²SCAN on 200 measured infrared and Raman lines of 41 crystals, half of the frequencies were within 1.6% and nine in ten within 7%, soft ones worst, but no intensity was compared with a measurement."}, "notes": ["By symmetry, the optical modes are 12E2, seen in Raman spectra alone; 11A + 11E1, seen in both Raman and infrared spectra; and 12B, seen in neither.", "Only a few kinds of bond are examined in naming a mode's motion, so it may also stretch others.", "The lines are at their harmonic, transverse frequencies. Stability away from Γ wasn't calculated. Intensities are areas, averaged over directions and for a mole of the formula as it's written. A relative one has the largest as 100, and is null where symmetry forbids the line. Brackets give the direction of the field that is absorbed. Only the main shares of the kinetic energy are given.", "The remaining notes are on the crystal's structure and ground state.", "r²SCAN puts Cu's and Ag's filled d levels too high, so such a compound's gap is typically 0.6 to 1.1 eV too narrow, and can close."], "caution": "Some of these results are doubtful; see the notes after them.", "structure": {"cell": {"a": 10.497, "c": 5.817}, "sites": [["Ag", "2a", 0, 0, 0], ["La", "6c", 0.121, 0.3596, 0.0363], ["Si", "2b", "1/3", "2/3", 0.6251], ["S", "2b", "1/3", "2/3", 0.2638], ["S", "6c", 0.0868, 0.2637, 0.5243], ["S", "6c", 0.1194, 0.5935, 0.7659]], "relaxed_in": "r²SCAN", "starting_structure": "a measured one from the Crystallography Open Database"}, "values": {"infrared_active_lines": 22, "strongest_line_cm-1": 489, "its_intensity_km_per_mol": 1049, "total_intensity_km_per_mol": 5616, "highest_polar_longitudinal_frequency_cm-1": 560, "lines": [{"frequency_cm-1": 35, "symmetry": "A (∥ c)", "relative_intensity": 0, "raman_active": true, "kinetic_energy": "Ag 84%"}, {"frequency_cm-1": 55, "symmetry": "A (∥ c)", "relative_intensity": 0, "raman_active": true, "kinetic_energy": "La 85%"}, {"frequency_cm-1": 74, "symmetry": "E1 (⊥ c)", "relative_intensity": 0, "raman_active": true, "kinetic_energy": "La 86%"}, {"frequency_cm-1": 78, "symmetry": "E2", "relative_intensity": null, "raman_active": true, "kinetic_energy": "La 49%, Ag 37%"}, {"frequency_cm-1": 87, "symmetry": "E2", "relative_intensity": null, "raman_active": true, "kinetic_energy": "La 63%, Ag 18%, S 17%"}, {"frequency_cm-1": 89, "symmetry": "E1 (⊥ c)", "relative_intensity": 2, "raman_active": true, "kinetic_energy": "Ag 44%, La 43%"}, {"frequency_cm-1": 89, "symmetry": "B", "relative_intensity": null, "raman_active": false, "kinetic_energy": "La 76%, S 19%"}, {"frequency_cm-1": 93, "symmetry": "E2", "relative_intensity": null, "raman_active": true, "kinetic_energy": "La 64%, Ag 24%"}, {"frequency_cm-1": 93, "symmetry": "B", "relative_intensity": null, "raman_active": false, "kinetic_energy": "La 91%"}, {"frequency_cm-1": 108, "symmetry": "E2", "relative_intensity": null, "raman_active": true, "kinetic_energy": "La 90%"}, {"frequency_cm-1": 114, "symmetry": "E1 (⊥ c)", "relative_intensity": 2, "raman_active": true, "kinetic_energy": "La 48%, S 28%, Ag 19%"}, {"frequency_cm-1": 120, "symmetry": "B", "relative_intensity": null, "raman_active": false, "kinetic_energy": "Ag 69%, La 27%"}, {"frequency_cm-1": 125, "symmetry": "B", "relative_intensity": null, "raman_active": false, "kinetic_energy": "La 59%, Ag 31%"}, {"frequency_cm-1": 128, "symmetry": "A (∥ c)", "relative_intensity": 7, "raman_active": true, "kinetic_energy": "S 63%, La 27%", "motion": "shifts SiS₄ groups"}, {"frequency_cm-1": 135, "symmetry": "E1 (⊥ c)", "relative_intensity": 81, "raman_active": true, "kinetic_energy": "S 45%, La 41%"}, {"frequency_cm-1": 139, "symmetry": "E2", "relative_intensity": null, "raman_active": true, "kinetic_energy": "S 59%, La 22%, Si 17%", "motion": "shifts SiS₄ groups"}, {"frequency_cm-1": 151, "symmetry": "A (∥ c)", "relative_intensity": 2, "raman_active": true, "kinetic_energy": "La 77%, S 22%"}, {"frequency_cm-1": 155, "symmetry": "B", "relative_intensity": null, "raman_active": false, "kinetic_energy": "S 56%, La 36%"}, {"frequency_cm-1": 164, "symmetry": "A (∥ c)", "relative_intensity": 59, "raman_active": true, "kinetic_energy": "S 77%, La 21%"}, {"frequency_cm-1": 165, "symmetry": "E1 (⊥ c)", "relative_intensity": 5, "raman_active": true, "kinetic_energy": "S 92%"}, {"frequency_cm-1": 166, "symmetry": "E2", "relative_intensity": null, "raman_active": true, "kinetic_energy": "S 93%", "motion": "turns SiS₄ groups"}, {"frequency_cm-1": 184, "symmetry": "E1 (⊥ c)", "relative_intensity": 22, "raman_active": true, "kinetic_energy": "S 86%"}, {"frequency_cm-1": 189, "symmetry": "A (∥ c)", "relative_intensity": 50, "raman_active": true, "kinetic_energy": "S 78%, La 22%"}, {"frequency_cm-1": 192, "symmetry": "B", "relative_intensity": null, "raman_active": false, "kinetic_energy": "S 93%"}, {"frequency_cm-1": 201, "symmetry": "E1 (⊥ c)", "relative_intensity": 61, "raman_active": true, "kinetic_energy": "S 94%"}, {"frequency_cm-1": 205, "symmetry": "E2", "relative_intensity": null, "raman_active": true, "kinetic_energy": "S 96%"}, {"frequency_cm-1": 216, "symmetry": "E2", "relative_intensity": null, "raman_active": true, "kinetic_energy": "S 95%", "motion": "bends SiS₄ groups"}, {"frequency_cm-1": 217, "symmetry": "B", "relative_intensity": null, "raman_active": false, "kinetic_energy": "S 93%"}, {"frequency_cm-1": 217, "symmetry": "A (∥ c)", "relative_intensity": 0, "raman_active": true, "kinetic_energy": "S 94%", "motion": "turns SiS₄ groups"}, {"frequency_cm-1": 224, "symmetry": "E2", "relative_intensity": null, "raman_active": true, "kinetic_energy": "S 94%"}, {"frequency_cm-1": 229, "symmetry": "E1 (⊥ c)", "relative_intensity": 47, "raman_active": true, "kinetic_energy": "S 86%", "motion": "bends SiS₄ groups"}, {"frequency_cm-1": 236, "symmetry": "B", "relative_intensity": null, "raman_active": false, "kinetic_energy": "S 98%"}, {"frequency_cm-1": 263, "symmetry": "E2", "relative_intensity": null, "raman_active": true, "kinetic_energy": "S 85%"}, {"frequency_cm-1": 272, "symmetry": "B", "relative_intensity": null, "raman_active": false, "kinetic_energy": "S 99%", "motion": "stretches Ag–S"}, {"frequency_cm-1": 273, "symmetry": "A (∥ c)", "relative_intensity": 6, "raman_active": true, "kinetic_energy": "S 91%"}, {"frequency_cm-1": 275, "symmetry": "E1 (⊥ c)", "relative_intensity": 19, "raman_active": true, "kinetic_energy": "S 89%", "motion": "stretches Ag–S"}, {"frequency_cm-1": 290, "symmetry": "B", "relative_intensity": null, "raman_active": false, "kinetic_energy": "S 86%", "motion": "bends SiS₄ groups"}, {"frequency_cm-1": 292, "symmetry": "A (∥ c)", "relative_intensity": 9, "raman_active": true, "kinetic_energy": "S 91%"}, {"frequency_cm-1": 299, "symmetry": "E2", "relative_intensity": null, "raman_active": true, "kinetic_energy": "S 91%", "motion": "stretches Ag–S"}, {"frequency_cm-1": 302, "symmetry": "E1 (⊥ c)", "relative_intensity": 2, "raman_active": true, "kinetic_energy": "S 91%"}, {"frequency_cm-1": 391, "symmetry": "B", "relative_intensity": null, "raman_active": false, "kinetic_energy": "S 99%", "motion": "stretches Si–S symmetrically"}, {"frequency_cm-1": 392, "symmetry": "A (∥ c)", "relative_intensity": 0, "raman_active": true, "kinetic_energy": "S 100%", "motion": "stretches Si–S symmetrically"}, {"frequency_cm-1": 489, "symmetry": "E1 (⊥ c)", "relative_intensity": 100, "raman_active": true, "kinetic_energy": "Si 63%, S 37%", "motion": "stretches Si–S antisymmetrically"}, {"frequency_cm-1": 506, "symmetry": "E2", "relative_intensity": null, "raman_active": true, "kinetic_energy": "Si 62%, S 38%", "motion": "stretches Si–S antisymmetrically"}, {"frequency_cm-1": 542, "symmetry": "A (∥ c)", "relative_intensity": 60, "raman_active": true, "kinetic_energy": "Si 62%, S 38%", "motion": "stretches Si–S antisymmetrically"}, {"frequency_cm-1": 546, "symmetry": "B", "relative_intensity": null, "raman_active": false, "kinetic_energy": "Si 63%, S 37%", "motion": "stretches Si–S antisymmetrically"}]}, "ground_state": {"method": "r²SCAN", "program": "dft", "energy_above_hull_meV_per_atom": 0, "magnetic_order": "none"}, "notes_on_the_results": {"notes": ["The second strongest line, at 135 cm⁻¹, is 81% as strong as the strongest, so a small error could make them change places.", "The Born charges, as means over directions and each element's atoms, are 0.54 for Ag, 4.20 for La, 2.95 for Si and −2.30 for S. A line's dipole needn't follow from the mean Born charges, since their principal values run from 3.38 to 5.02 for La and from −2.89 to −1.62 for S."]}, "run_times": {"this_property": ["r²SCAN DFPT Γ-point phonons, permittivity and Born charges with their ground state (24 atoms, 45 k-points, further k-points of its own for the field's response): 2.6 min on 16 vCPUs (AMD EPYC)."]}}